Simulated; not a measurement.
{"series": "Capture at the (0/-1) level of defects on a site of N in wurtzite GaN", "what_changes": "the atom that is put in", "about": "These values are gathered from the members' own records, and the series may have further members that aren't given here. A pair of members is compared in the methods that have both. The methods disagree on it if two put it in opposite orders, each by more than any stated margin, and it's otherwise too close to tell if one is within that margin. Signs are counted likewise. A percentage is null where the mean size is within the margin. Agreement between methods doesn't show that they're right.", "quantities": [{"quantity": "the level above the valence band, in eV", "methods_and_checks": ["DFT, in supercells of 120 to 224 sites, with the screened hybrid HSE06, r²SCAN with 1/ε∞ of exact exchange (DD-r²SCAN), the middle-range hybrid HISS and plain r²SCAN. Each has its own band edges and its own curves, along the line between the two charges' minima. A small v is a vacancy. HSE06's levels passed their lab check, missing 55 measured ones, mostly in Si, Ge and GaN, by 0.13 eV on average (10% of the gap), while HISS's and r²SCAN's failed it. HSE06's differences within a host missed by 0.14 eV, nearly their own mean size, its only three in oxides were about 0.4 eV too shallow, and no gate oxide or silicon nitride was checked."], "members": [{"member": "Si_N", "HSE06": 1.76, "DD-r²SCAN": 1.99, "HISS": 2.1, "r²SCAN": 1.29}, {"member": "Ga_N", "HSE06": 2.64, "DD-r²SCAN": 2.88, "HISS": 3.05, "r²SCAN": 2.07}, {"member": "Ge_N", "HSE06": 1.85, "DD-r²SCAN": 2.07, "HISS": 2.18, "r²SCAN": 1.37}], "agreement": {"margin": 0.03, "all methods": {"on_each_member's_sign": {"agree": 3, "disagree": 0}, "on_each_pair's_order": {"agree": 3, "disagree": 0}}, "DD-r²SCAN against HSE06": {"on_each_member's_sign": {"agree": 3, "disagree": 0}, "on_each_pair's_order": {"agree": 3, "disagree": 0}, "mean_difference": 0.23, "mean_absolute_difference_as_percent_of_the_mean_size": 11.0, "mean_absolute_difference_in_changes_between_members_as_percent_of_their_mean_size": 2.3}, "HISS against HSE06": {"on_each_member's_sign": {"agree": 3, "disagree": 0}, "on_each_pair's_order": {"agree": 3, "disagree": 0}, "mean_difference": 0.36, "mean_absolute_difference_as_percent_of_the_mean_size": 17.3, "mean_absolute_difference_in_changes_between_members_as_percent_of_their_mean_size": 9.1}, "r²SCAN against HSE06": {"on_each_member's_sign": {"agree": 3, "disagree": 0}, "on_each_pair's_order": {"agree": 3, "disagree": 0}, "mean_difference": -0.507, "mean_absolute_difference_as_percent_of_the_mean_size": 24.3, "mean_absolute_difference_in_changes_between_members_as_percent_of_their_mean_size": 11.4}}}, {"quantity": "the mean of the two charges' relaxation energies, in eV", "methods_and_checks": ["DFT, in supercells of 120 to 224 sites, with the screened hybrid HSE06, r²SCAN with 1/ε∞ of exact exchange (DD-r²SCAN), the middle-range hybrid HISS and plain r²SCAN. Each has its own band edges and its own curves, along the line between the two charges' minima. A small v is a vacancy. These missed their lab check: 20 in HSE06, mostly in GaN, were too large by 0.17 eV on average (53% of their mean), as an offset and not a factor, though changes within a host were good to 28%."], "members": [{"member": "Si_N", "HSE06": 0.53, "DD-r²SCAN": 0.54, "HISS": 0.6, "r²SCAN": 0.46}, {"member": "Ga_N", "HSE06": 0.53, "DD-r²SCAN": 0.54, "HISS": 0.59, "r²SCAN": 0.48}, {"member": "Ge_N", "HSE06": 0.54, "DD-r²SCAN": 0.55, "HISS": 0.6, "r²SCAN": 0.47}], "agreement": {"margin": 0.03, "all methods": {"on_each_member's_sign": {"agree": 3, "disagree": 0}, "on_each_pair's_order": {"agree": 0, "disagree": 0, "too_close_to_tell": 3}}, "DD-r²SCAN against HSE06": {"on_each_member's_sign": {"agree": 3, "disagree": 0}, "on_each_pair's_order": {"agree": 0, "disagree": 0, "too_close_to_tell": 3}, "mean_difference": 0.01, "mean_absolute_difference_as_percent_of_the_mean_size": 1.9, "mean_absolute_difference_in_changes_between_members_as_percent_of_their_mean_size": null}, "HISS against HSE06": {"on_each_member's_sign": {"agree": 3, "disagree": 0}, "on_each_pair's_order": {"agree": 0, "disagree": 0, "too_close_to_tell": 3}, "mean_difference": 0.0633, "mean_absolute_difference_as_percent_of_the_mean_size": 11.9, "mean_absolute_difference_in_changes_between_members_as_percent_of_their_mean_size": null}, "r²SCAN against HSE06": {"on_each_member's_sign": {"agree": 3, "disagree": 0}, "on_each_pair's_order": {"agree": 0, "disagree": 0, "too_close_to_tell": 3}, "mean_difference": -0.0633, "mean_absolute_difference_as_percent_of_the_mean_size": 11.9, "mean_absolute_difference_in_changes_between_members_as_percent_of_their_mean_size": null}}}, {"quantity": "the classical barrier to capturing an electron, in eV, where the level is in the gap and the curves give one under 2.5", "methods_and_checks": ["DFT, in supercells of 120 to 224 sites, with the screened hybrid HSE06, r²SCAN with 1/ε∞ of exact exchange (DD-r²SCAN), the middle-range hybrid HISS and plain r²SCAN. Each has its own band edges and its own curves, along the line between the two charges' minima. A small v is a vacancy. These missed their lab check: half of 16 in HSE06 were 0.12 to 2.3 eV where the measured activation energy is under 0.09, so a high one doesn't show that the real capture is slow."], "members": [{"member": "Si_N"}, {"member": "Ga_N", "note": "HSE06's, DD-r²SCAN's and HISS's rest on an extended curve.", "HSE06": 0.0, "DD-r²SCAN": 0.04, "HISS": 0.07, "r²SCAN": 0.02}, {"member": "Ge_N"}]}, {"quantity": "the classical barrier to capturing a hole, in eV, where the level is in the gap and the curves give one under 2.5", "methods_and_checks": ["DFT, in supercells of 120 to 224 sites, with the screened hybrid HSE06, r²SCAN with 1/ε∞ of exact exchange (DD-r²SCAN), the middle-range hybrid HISS and plain r²SCAN. Each has its own band edges and its own curves, along the line between the two charges' minima. A small v is a vacancy. These missed their lab check: half of 16 in HSE06 were 0.12 to 2.3 eV where the measured activation energy is under 0.09, so a high one doesn't show that the real capture is slow."], "members": [{"member": "Si_N", "note": "HSE06's, DD-r²SCAN's, HISS's and r²SCAN's rest on an extended curve."}, {"member": "Ga_N", "note": "HSE06's and r²SCAN's rest on an extended curve."}, {"member": "Ge_N", "note": "HSE06's, DD-r²SCAN's, HISS's and r²SCAN's rest on an extended curve."}]}]}